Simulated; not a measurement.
{"formula": "MgBeSn2P4", "space_group": "I-4", "property": "point defect", "of": {"defect": "Al on Be's site"}, "method": {"name": "DD-RSH-CAM supercell at one k-point, with the atoms held where r²SCAN left them after a search in PBEsol, and corrected for its size", "program": "VASP 6.6.1, with our DFT code for the band gap and the permittivities, and pydefect 0.10.1 for the correction", "known_error": "Seventeen donors' levels were 0.19 eV from measured ones on average, but the six deeper than 0.1 eV were 0.4 off and the worst 1.7."}, "notes": ["Charges from +1 to −1 were calculated, in a supercell of 48 atoms whose images lie 10.5 Å apart. There, at one mean-value k-point, away from Γ, VASP relaxed eleven defect structures with PBEsol, and then, with r²SCAN, the best at each charge that the defect held. A relaxation stops, often at its first step in the second functional, once it is predicted to gain under 4 meV more in the first or 8 meV in the second, and that gain is counted. One that runs out of steps may have up to 50 meV left. The size correction (after Kumagai and Oba) uses a static permittivity of 11.4 to 11.7 by axis.", "Only the nearest neighbours are listed, so longer bonds may be left out.", "The remaining notes are on the crystal's structure and ground state.", "The gap in r²SCAN is typically 20 to 30% too narrow, by our tests."], "caution": "Some of these results are doubtful; see the notes after them.", "values": {"host_band_gap_eV": 1.98, "stable_charges": null, "transition_levels": [{"charges": "+1/-1", "above_valence_band_eV": null, "below_conduction_band_eV": null}]}, "structure": {"cell": {"a": 5.613, "c": 11.34}, "sites": [["Mg", "2a", 0, 0, 0], ["Be", "2c", 0, 0.5, 0.25], ["Sn", "2b", 0, 0, 0.5], ["Sn", "2d", 0, 0.5, 0.75], ["P", "8g", 0.2251, 0.2739, 0.1346]], "relaxed_in": "r²SCAN", "starting_structure": "a calculated one from the Open Quantum Materials Database"}, "ground_state": {"method": "r²SCAN", "program": "our DFT code", "energy_above_hull_meV_per_atom": 30, "magnetic_order": "none"}, "notes_on_the_results": {"notes": ["VASP then ran DD-RSH-CAM on two of the defect's structures and on the perfect cell, with the atoms held. Those are the states that were stable in r²SCAN or might become so, and the hybrid hasn't tested any other charge. The valence-band top is the perfect cell's highest level, moved by r²SCAN's step from its k-point to the true top, and the gap of 2.0 eV is DD-RSH-CAM's by our DFT code. These values leave out spin–orbit coupling, which narrows the ground state's gap by 0.02 eV. DD-RSH-CAM's share of exact exchange falls from 100% at short range to 11% at long range, which is the inverse of the crystal's electronic permittivity, and is half way between at 0.4 Å.", "The study in r²SCAN has these doubts. At a charge of −1, but for the move of the conduction-band bottom to HSE06's, electrons are bound hardly more deeply than in the perfect crystal, if at all, and may lie on the host. So that charge isn't counted. Whether a charge more negative than +1 is stable isn't known, since that turns on an energy that this method can't give. The hybrid ran only on its structures, so a level beside a charge of −1 isn't settled here either.", "As the Fermi level rises through the gap, the defect's charge seems to go from +1 to −1. (+1/−1) isn't settled, and came out 1.92 eV above the valence-band top and 0.06 eV below the conduction-band bottom. It takes more than one electron at once, but there the charge 0 lies 0.03 eV higher by a hydrogen-like estimate, so near that a negative U isn't shown.", "Counting from the valence-band top, the study from r²SCAN's energies, in HSE06's gap of 1.9 eV, has (+1/−1) at 1.83 eV. That puts (+1/−1) 0.04 eV below HSE06's conduction-band bottom. Not all of that study's levels are settled.", "At a charge of +1, it has 4 P at 2.36 Å, where Be had 4 P at 2.22 Å. At a charge of −1, it has 4 P at 2.31 to 2.37 Å, where Be had 4 P at 2.22 Å, and one P atom has moved 0.8 Å towards the defect's site, and two P have formed a bond of 2.28 Å.", "At a charge of −1 the extra electrons spread widely from each of the search's usual starting structures that settled in PBEsol, whose conduction band lies too low. So four distorted starting structures were relaxed again at a k-point where that band lies 0.30 eV higher. The lowest structure that kept those electrons localised was relaxed in r²SCAN at the usual k-point, and kept them there too."]}, "run_times": {"this_property": ["Our DFT code, r²SCAN DFPT permittivity and Born charges with their ground state (8 atoms, 75 k-points, further k-points of its own for the field's response): 16 s on 16 vCPUs (AMD EPYC).", "Our DFT code, RPA@r²SCAN dielectric matrix at one q-point with its ground state (8 atoms, 4 k-points, 745 empty bands, 150 eV screening cutoff): 9 s on 16 vCPUs (AMD EPYC).", "Our DFT code, DD-RSH-CAM single point (8 atoms, 75 k-points): 42 s on 16 vCPUs (AMD EPYC).", "Our DFT code, DD-RSH-CAM's screened stand-in single point with band energies (8 atoms, 75 k-points, bands at 3 k-points): 45 s on 16 vCPUs (Intel Xeon 6975P-C).", "Our DFT code, r²SCAN single point (8 atoms, 4×4×4 k-mesh): 4 s on 4 vCPUs (AMD EPYC).", "Our DFT code, HSE06 single point with band energies (8 atoms, 75 k-points, bands at 3 k-points): 85 s on 16 vCPUs (Intel Xeon).", "Our DFT code, r²SCAN single point with band energies (8 atoms, 5×5×5 k-mesh, bands at 4 k-points): 6 s on 4 vCPUs (Intel Xeon 6975P-C).", "Our DFT code, r²SCAN DFPT Γ-point phonons, permittivity and Born charges with their ground state (8 atoms, 75 k-points, further k-points of its own for the field's response): 62 s on 4 vCPUs (Intel Xeon Platinum 8488C).", "pydefect, finite-size charge corrections, 13 runs: 2 to 3 s each on 4 vCPUs, summing to 28 s.", "Its runs, timed or not, include those on the perfect crystal, and the semilocal search for the defect's structures."]}}